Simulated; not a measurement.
{"formula": "Sr12Ag6Al", "space_group": "Im-3", "property": "optical response and colour of a metal", "method": {"name": "r²SCAN", "program": "dft", "known_error": "In our tests on 21 metals, its reflectance near 633 nm missed the measured one by 4 percentage points in the median, but by 19 to 28 in copper, TiN and AuAl₂, and in an earlier test by 38 in VN."}, "notes": ["The spectrum is that of independent particles, without local fields or spin–orbit coupling. The free electrons' damping isn't calculated, but taken as 0.1 eV. The transitions between bands are smeared by 0.1 eV, and their lifetimes, which would smooth peaks and dips, are left out.", "A reflectance is a flat surface's at normal incidence, and the colour is that of its mirror reflection in daylight. They and ε are means over polarisations. The film is free-standing and has that mean ε, and the sunlight is AM1.5G. The sphere is far smaller than the wavelength, and a value for a range is a mean over photon energy.", "r²SCAN puts the filled d bands of Ag too high, so any transitions from them begin too low, in a true metal by some tenths of an eV.", "The lowest plasmon is taken as the first energy at which ε₁ rises through zero with an ε₂ under 2, or under 5 if that zero is sharp. The strongest peak of energy loss can lie far higher."], "structure": {"cell": {"a": 11.217}, "sites": [["Sr", "24g", 0, 0.181, 0.2945], ["Ag", "12e", 0.1234, 0, 0.5], ["Al", "2a", 0, 0, 0]], "relaxed_in": "r²SCAN", "starting_structure": "a calculated one from the Alexandria database"}, "values": {"unscreened_plasma_energy_of_free_electrons_eV": 1.74, "lowest_plasmon_eV": 4.6, "interband_onset_eV": null, "width_of_clear_window_above_plasmon_eV": 0.0, "reflectance_percent": {"450 nm": 57, "550 nm": 58, "633 nm": 59, "650 nm": 58}, "permittivity_at_633_nm": {"ε1": -6.3, "ε2": 11}, "interband_ε2": {"0.5 eV": 82, "0.75 eV": 53, "1 eV": 27, "1.25 eV": 16, "1.5 eV": 15, "2 eV": 11, "3 eV": 4.7, "5 eV": 2.3}, "plasmonic_quality_−ε1/ε2_at_633_nm": 0.57, "colour_CIELAB": {"L*": 81, "a*": 1, "b*": 2, "C*": 2}, "sunlight_absorbed_by_an_opaque_piece_percent": 38, "daylight_through_a_10_nm_film_percent": 43, "absorption_of_a_small_sphere_in_water_um2_per_um3": {"400 to 700 nm": 39, "700 to 1350 nm": 8.2}, "mean_interband_ε2_from_800_to_2500_nm": 35}, "ground_state": {"method": "r²SCAN", "program": "dft", "energy_above_hull_meV_per_atom": 45, "magnetic_order": "none"}, "notes_on_the_results": {"notes": ["With the transitions between bands, the lowest plasmon lies at 4.60 eV, where the mean ε₁ rises through zero and ε₂, with the free electrons' part, is 1.7.", "Up to 8 eV, the mean ε₂ of the transitions between bands has a local peak of 2.3 at 5.0 eV. It is already over 1 at 0.3 eV, the lowest energy that is looked at, so no onset is given. It is over 1 at the plasmon, so no clear window, in which it would stay under 1, opens there.", "Between 0.5 and 5 eV, a small sphere of it in water absorbs with its most prominent peak at 3.60 eV, where its cross-section for each volume is 127 μm² per μm³ and ε is −2.4 + 2.6i. The sphere's plasmon needs ε₁ near −3.5 and a small ε₂."]}, "run_times": {"this_property": ["r²SCAN single point with independent-particle optics (19 atoms, 5×5×5 k-mesh, 365 bands, k·p interpolation between the k-points): 2.5 min on 4 vCPUs (AMD EPYC)."]}}